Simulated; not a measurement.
{"formula": "La2Au3Al4Sn", "space_group": "P-4m2", "property": "optical response and colour of a metal", "method": {"name": "r²SCAN", "program": "dft", "known_error": "In our tests on 21 metals, its reflectance near 633 nm missed the measured one by 4 percentage points in the median, but by 19 to 28 in copper, TiN and AuAl₂, and in an earlier test by 38 in VN."}, "notes": ["The spectrum is that of independent particles, without local fields or spin–orbit coupling. The free electrons' damping isn't calculated, but taken as 0.1 eV. The transitions between bands are smeared by 0.1 eV, and their lifetimes, which would smooth peaks and dips, are left out.", "A reflectance is a flat surface's at normal incidence, and the colour is that of its mirror reflection in daylight. They and ε are means over polarisations. The film is free-standing and has that mean ε, and the sunlight is AM1.5G. The sphere is far smaller than the wavelength, and a value for a range is a mean over photon energy.", "r²SCAN puts the filled d bands of Au too high, so any transitions from them begin too low, in a true metal by some tenths of an eV. r²SCAN misplaces the f levels of La, so the transitions from or to them are unreliable.", "The lowest plasmon is taken as the first energy at which ε₁ rises through zero with an ε₂ under 2, or under 5 if that zero is sharp. The strongest peak of energy loss can lie far higher. Over 8 eV ε₁ often grazes zero, so the plasmon can be many eV wide, and another zero could have counted. Its energy hasn't been tested against measurement."], "structure": {"cell": {"a": 4.469, "c": 10.702}, "sites": [["La", "2g", 0, 0.5, 0.2563], ["Au", "1a", 0, 0, 0], ["Au", "2g", 0, 0.5, 0.6229], ["Al", "1c", 0.5, 0.5, 0.5], ["Al", "1d", 0, 0, 0.5], ["Al", "2g", 0, 0.5, 0.8543], ["Sn", "1b", 0.5, 0.5, 0]], "relaxed_in": "r²SCAN", "starting_structure": "a calculated one from the Alexandria database"}, "values": {"unscreened_plasma_energy_of_free_electrons_eV": 4.38, "least_unscreened_plasma_energy_over_polarisations_eV": 2.74, "polarisation_of_plasmon_and_onset": "across c", "lowest_plasmon_eV": 12.69, "interband_onset_eV": null, "reflectance_percent": {"450 nm": 54, "550 nm": 53, "633 nm": 54, "650 nm": 54}, "permittivity_at_633_nm": {"ε1": 0.22, "ε2": 21}, "interband_ε2": {"0.5 eV": 57, "0.75 eV": 32, "1 eV": 26, "1.25 eV": 18, "1.5 eV": 17, "2 eV": 20, "3 eV": 14, "5 eV": 8.2}, "colour_CIELAB": {"L*": 78, "a*": 0, "b*": 0, "C*": 0}, "sunlight_absorbed_by_an_opaque_piece_percent": 42, "daylight_through_a_10_nm_film_percent": 23, "width_of_hyperbolic_range_eV": 0.0, "absorption_of_a_small_sphere_in_water_um2_per_um3": {"400 to 700 nm": 15, "700 to 1350 nm": 6.3}, "mean_interband_ε2_from_800_to_2500_nm": 27}, "ground_state": {"method": "r²SCAN", "program": "dft", "energy_above_hull_meV_per_atom": 11, "magnetic_order": "none"}, "notes_on_the_results": {"notes": ["The free electrons' plasma energy is 4.38 eV (5.0 across c and 2.7 along c). The plasmon is given for light polarised across c, where the crystal conducts best. That polarisation's ε₁ first rises through zero at 1.47 eV, but with an ε₂ of 17 that is too damped to count as a plasmon. The lowest zero that is sharp, or has little loss, is the plasmon at 12.69 eV.", "Up to 8 eV, the mean ε₂ of the transitions between bands has a local peak of 23 at 1.8 eV. For light polarised across c, the ε₂ of the transitions between bands is already over 1 at 0.3 eV, the lowest energy that is looked at, so no onset is given. A clear window, in which it stays under 1 just above the plasmon, is looked for only where the plasmon lies under 5 eV.", "At 633 nm, by axis, ε is −0.21 + 19i across c and 1.1 + 24i along c. Depending on the polarisation, it reflects 53% across c and 56% along c, a contrast of 3 points.", "The absorption of a small sphere of it in water has no strong, clear peak between 0.5 and 5 eV, but rises to 65 μm² per μm³ by 5 eV. The sphere's plasmon needs ε₁ near −3.5 and a small ε₂.", "From 1.75 eV to 1.97 eV, ε₁ is negative for one polarisation and positive for another, and that is the widest of several such stretches. But to count as hyperbolic it has to be larger in size than ε₂ in both, and no such range is 0.05 eV wide. Within that stretch it comes nearest at 1.84 eV, where ε is −1.3 + 21i across c and 5.4 + 25i along c."]}, "run_times": {"this_property": ["r²SCAN single point with independent-particle optics (10 atoms, 294 k-points, 147-point k-mesh for the optics, 139 bands, k·p interpolation between the k-points): 91 s on 4 vCPUs (AMD EPYC)."]}}